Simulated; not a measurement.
{"formula": "YTiTaO6", "space_group": "P-31c", "property": "relaxed structure and formation energy", "method": {"name": "r²SCAN", "program": "dft", "known_error": "On oxides and halides in our tests, it missed measured formation enthalpies by 0.07 eV per atom and volumes by 1% on average. Its competing phases and elements may have used any of our builds. Put on one zero, their energies agreed within 0.13 meV per atom in nine of ten, but about one magnetic run in fifty ended in another state."}, "notes": ["A learned potential took the relaxation's first steps, and DFT finished it. No distortion of lower symmetry was looked for, except any that an order of spins or orbitals brings, so the crystal may be unstable against one.", "The values with spin–orbit coupling rest on a further run, with no atom moved. All the others leave it out.", "The hull is built from a list of measured and predicted phases of these elements, in the same method. Most of those were relaxed by a learned potential and then loosely by DFT, which in a few left the potential's cell as it was.", "In our tests the cohesive energies of 22 transition metals missed by 0.4 eV per atom on average, and a compound carries its elements' errors in proportion.", "The formation energy is relative to hcp Y (ferromagnetic in r²SCAN, unlike the real metal; the moments lower that metal by about 40 meV per Y atom), ω-Ti (lower in r²SCAN than its usual form), bcc Ta and O₂ molecules.", "In a wide-gap oxide of Ti, V, Nb, Ta, Mo or W, the gap in r²SCAN is typically 0 to 15% below the measured edge of absorption, by our tests."], "caution": "Some of these results are doubtful; see the notes after them.", "structure": {"cell": {"a": 5.166, "c": 9.679}, "sites": [["Y", "2b", 0, 0, 0], ["Ti", "2c", "1/3", "2/3", 0.25], ["Ta", "2d", "2/3", "1/3", 0.25], ["O", "12i", 0.0032, 0.3621, 0.1395]], "relaxed_in": "r²SCAN", "before_relaxation": {"source": "a calculated one from the Alexandria database", "space_group": "P-31c", "cell": {"a": 5.208, "c": 9.789}, "sites": [["Y", "2b", 0, 0, 0], ["Ti", "2c", "1/3", "2/3", 0.25], ["Ta", "2d", "2/3", "1/3", 0.25], ["O", "12i", 0.003, 0.3614, 0.1397]]}}, "values": {"formation_energy_eV_per_atom": -3.453, "energy_above_hull_meV_per_atom": 34, "cohesive_energy_eV_per_atom": 7.21, "band_gap_eV": 3.86, "gap_is_direct": false, "least_direct_gap_eV": 3.88, "density_g_per_cm3": 6.14, "volume_Å3_per_atom": 12.43, "magnetic_order": "none", "formation_energy_with_spin_orbit_eV_per_atom": -3.452, "band_gap_with_spin_orbit_eV": 3.86, "least_direct_gap_with_spin_orbit_eV": 3.88, "dimensions_of_bonding": 3, "is_polar": false, "nearest_neighbours_Å": {"Ti–O": 1.96, "Ta–O": 1.98, "Y–O": 2.3}, "neighbours": {"Y": "6 O at 2.30 Å [YO₆ octahedron]", "Ti": "6 O at 1.96 Å [TiO₆ octahedron, angles 82 to 93°]", "Ta": "6 O at 1.98 Å [TaO₆ octahedron, angles 81 to 94°]", "O": "1 Ti at 1.96 Å, 1 Ta at 1.98 Å (Ti–O–Ta 98°) and 1 Y at 2.30 Å"}, "shortest_distances_of_other_pairs_Å": {"Ti–Ta": 2.98, "Y–Ti": 3.84, "Y–Ta": 3.84}, "lowest_mixture_of_other_formulas": [{"formula": "YTaO4", "space_group": "P2/c", "share_of_atoms": 0.667, "formation_energy_eV_per_atom": -3.563, "structure_is_from": "the Materials Project"}, {"formula": "TiO2", "space_group": "I4_1/amd", "share_of_atoms": 0.333, "formation_energy_eV_per_atom": -3.326, "structure_is_from": "the Materials Project"}], "energy_above_that_mixture_meV_per_atom": 31}, "notes_on_the_results": {"notes": ["Through its 6 O, Y shares corners with 6 Ti and 6 Ta. Through its 6 O, Ti shares edges with 3 Ta, and corners with 6 Y. Through its 6 O, Ta shares edges with 3 Ti, and corners with 6 Y.", "The crystal lies 34 meV per atom above another structure of this formula, one built by analogy with a form of HoTiTaO₆, in space group P2_1/c. That structure has a formation energy of −3.487 eV per atom and 11.7 Å³ per atom, and is listed with 36 atoms in its primitive cell. On its own mesh of k-points, that structure's gap is 3.9 eV in r²SCAN.", "The TiO₂ in the mixture lies 14 meV per atom below its usual form, which is in space group P4_2/mnm (COD 9001681).", "No moments survive from a start with parallel spins.", "The band gap is indirect, from a point near k = (0.33, 0, 0) to M. At their nearest, the two edges' k-points lie 0.23 Å⁻¹ apart. The least direct gap lies at M. Here k is in the reciprocal axes of the conventional cell."]}, "run_times": {"relaxation_and_ground_state": ["The learned potential PET-MAD, first guess at the structure, which DFT may not use (18 atoms): 11 s on 4 vCPUs (AMD EPYC).", "r²SCAN single point, 3 runs (18 atoms): from 7 s (32 k-points) to 15 s (196 k-points) on 4 vCPUs (Intel Xeon), summing to 36 s.", "r²SCAN relaxation (18 atoms, 48 k-points, 5 steps): 11 s on 4 vCPUs (Intel Xeon).", "r²SCAN single point with band energies (18 atoms, 48 k-points, bands at 53 k-points): 6 s on 16 vCPUs (Intel Xeon).", "r²SCAN single point with band energies (18 atoms, 48 k-points, bands at 18 k-points): 11 s on 4 vCPUs (Intel Xeon).", "r²SCAN+SOC single point with band energies (18 atoms, 32 k-points, bands at 9 k-points): 12 s on 16 vCPUs (Intel Xeon).", "Together these used 9.4 vCPU-minutes."]}}